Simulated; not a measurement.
{"formula": "MgCoZn11", "space_group": "C2/m", "property": "electric field gradients and quadrupole couplings", "method": {"name": "r²SCAN", "program": "dft", "known_error": "In our tests on 74 crystals, none a known magnet or with a U, 83 quadrupole couplings lay typically 10% from the measured ones, but small ones can be far off, and in four salts with nearly degenerate d orbitals Fe's Mössbauer splittings were mostly 1.6 to 3 times too large."}, "notes": ["The gradients are for atoms at rest. Vzz is the tensor's principal value of largest size. A coupling is the size of eQVzz/h, for the isotope's tabulated quadrupole moment Q (Stone, IAEA, INDC(NDS)-0833, 2021). A site's number counts its element's sites in the structure's order.", "At Mg, Zn1, Zn2, Zn3 and Zn4, a coarser mesh of k-points may change the gradient by up to a quarter, or by 0.04 × 10²¹ V/m² where it is small.", "The gradients are those of the magnetic state, whose order, uneven filling of the orbitals or slight distortion can give a site a gradient or an asymmetry that the structure's symmetry forbids. Where it makes a site's atoms differ, the largest is given. An NQR line leaves out the hyperfine field of that order, which would split it.", "The remaining notes are on the crystal's structure and ground state.", "r²SCAN puts the magnetic metals Cr, Fe and Co too low in energy beside many of their compounds, so one that has been made can seem unstable, most of all where that element is among its competing phases."], "caution": "Some of these results are doubtful; see the notes after them.", "structure": {"cell": {"a": 5.025, "b": 12.459, "c": 6.469, "beta": 111.61}, "sites": [["Mg", "2a", 0, 0, 0], ["Co", "2c", 0, 0, 0.5], ["Zn", "2d", 0, 0.5, 0.5], ["Zn", "4e", 0.25, 0.25, 0], ["Zn", "8j", 0.1199, 0.3933, 0.2177], ["Zn", "8j", 0.1588, 0.1691, 0.3558]], "relaxed_in": "r²SCAN", "starting_structure": "a calculated one from the Alexandria database"}, "values": {"sites": {"Mg": {"Vzz_1e21_V_per_m2": -0.71, "asymmetry": 0.41, "isotope": "25Mg", "quadrupole_coupling_size_MHz": 3.44, "highest_NQR_line_MHz": 1.0}, "Co": {"Vzz_1e21_V_per_m2": -1.4, "asymmetry": 0.8, "Vzz_axis": "along b", "isotope": "59Co", "quadrupole_coupling_size_MHz": 14.2, "highest_NQR_line_MHz": 2.84}, "Zn1": {"Vzz_1e21_V_per_m2": -6.69, "asymmetry": 0.17, "isotope": "67Zn", "quadrupole_coupling_size_MHz": 19.7, "highest_NQR_line_MHz": 5.88}, "Zn2": {"Vzz_1e21_V_per_m2": -1.65, "asymmetry": 0.59, "isotope": "67Zn", "quadrupole_coupling_size_MHz": 4.87, "highest_NQR_line_MHz": 1.38}, "Zn3": {"Vzz_1e21_V_per_m2": -4.85, "asymmetry": 0.55, "isotope": "67Zn", "quadrupole_coupling_size_MHz": 14.3, "highest_NQR_line_MHz": 4.08}, "Zn4": {"Vzz_1e21_V_per_m2": -3.97, "asymmetry": 0.46, "isotope": "67Zn", "quadrupole_coupling_size_MHz": 11.7, "highest_NQR_line_MHz": 3.39}}}, "ground_state": {"method": "r²SCAN", "program": "dft", "energy_above_hull_meV_per_atom": 53, "magnetic_order": "antiferromagnetic"}, "notes_on_the_results": {"notes": ["At Co, a coarser mesh of k-points changes the gradient by 19%.", "By Löwdin's projections, Co's d orbitals hold 8.27 electrons, and dxy + dx²−y² − (dxz + dyz)/2 − dz² is −0.01, with z along the axis of Vzz. These counts move charge from anions to cations, so they compare only between sites with like neighbours, and to about 0.03 electron. A positive imbalance makes Vzz more positive, but uneven p orbitals, which aren't counted, often outweigh it.", "The remaining notes are on the crystal's structure and ground state.", "Only some starts reach its moments, and DFT often gives such a metal moments that the real one lacks, so this one's may not be real."]}, "run_times": {"this_property": ["r²SCAN single point with electric field gradients, 2 runs (26 atoms, spin-polarised): 96 s (160 k-points) and 3.0 min (320 k-points) on 16 vCPUs (AMD EPYC).", "r²SCAN single point (26 atoms, 240 k-points, spin-polarised): 2.8 min on 16 vCPUs (AMD EPYC).", "Together these used 2.0 vCPU-hours."]}}